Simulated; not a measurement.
{"formula": "SrPrCuSe2S", "space_group": "Cmcm", "property": "band gap", "method": {"name": "HSE06, without phonons or spin–orbit coupling", "program": "our DFT code", "known_error": "In our tests on 80 compounds of Cu or Ag, HSE06 missed the measured gap by 0.35 eV on average, and was usually too narrow."}, "notes": ["Real 4f levels can lie within the gap, and absorb light below it.", "Coordinates of k are in the reciprocal axes of the conventional cell.", "The remaining notes are on the crystal's structure and ground state.", "Pr is calculated as trivalent, with its 4f electrons held in the core, so their moment and levels are left out. Its PAW file is pslibrary's, regenerated with an added f projector that was set by agreement with VASP."], "structure": {"cell": {"a": 4.123, "b": 13.432, "c": 10.759}, "sites": [["Sr", "4c", 0, 0.2614, 0.25], ["Pr", "4a", 0, 0, 0], ["Cu", "4c", 0, 0.5262, 0.25], ["Se", "8f", 0, 0.3547, 0.5756], ["S", "4c", 0, 0.9275, 0.25]], "relaxed_in": "r²SCAN", "starting_structure": "a calculated one from the Open Quantum Materials Database"}, "values": {"band_gap_eV": 1.77, "gap_type": "indirect", "valence_top_at": "Γ", "conduction_bottom_at": "zone-boundary point k = (0, 1, 0)", "least_direct_gap_eV": 2.17, "least_direct_gap_at": "zone-boundary point k = (0, 1, 0)"}, "ground_state": {"method": "r²SCAN", "program": "our DFT code", "energy_above_hull_meV_per_atom": 4, "band_gap_eV": 1.25, "magnetic_order_without_4f_moments": "none"}, "run_times": {"this_property": ["Our DFT code, HSE06 single point with band energies (12 atoms, 81 k-points, bands at 5 k-points): 2.6 min on 16 vCPUs (AMD EPYC)."]}}